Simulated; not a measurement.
{"formula": "TiNb2Sb", "space_group": "Ama2", "property": "optical response and colour of a metal", "method": {"name": "r²SCAN", "program": "dft", "known_error": "In our tests on 21 metals, its reflectance near 633 nm missed the measured one by 4 percentage points in the median, but by 19 to 28 in copper, TiN and AuAl₂, and in an earlier test by 38 in VN."}, "notes": ["The spectrum is that of independent particles, without local fields or spin–orbit coupling. The free electrons' damping isn't calculated, but taken as 0.1 eV. The transitions between bands are smeared by 0.1 eV, and their lifetimes, which would smooth peaks and dips, are left out.", "A reflectance is a flat surface's at normal incidence, and the colour is that of its mirror reflection in daylight. They and ε are means over polarisations. The film is free-standing and has that mean ε, and the sunlight is AM1.5G. The sphere is far smaller than the wavelength, and a value for a range is a mean over photon energy.", "The lowest plasmon is taken as the first energy at which ε₁ rises through zero with an ε₂ under 2, or under 5 if that zero is sharp. The strongest peak of energy loss can lie far higher. Over 8 eV ε₁ often grazes zero, so the plasmon can be many eV wide, and another zero could have counted. Its energy hasn't been tested against measurement."], "structure": {"cell": {"a": 5.265, "b": 7.407, "c": 7.442}, "sites": [["Ti", "4b", 0.25, 0.1286, 0], ["Nb", "4a", 0, 0, 0.3848], ["Nb", "4b", 0.25, 0.3766, 0.2525], ["Sb", "4b", 0.25, 0.2569, 0.6289]], "relaxed_in": "r²SCAN", "starting_structure": "a calculated one from the Open Quantum Materials Database"}, "values": {"unscreened_plasma_energy_of_free_electrons_eV": 3.07, "polarisation_of_plasmon_and_onset": "none, as they are those of the mean ε", "lowest_plasmon_eV": 19.59, "interband_onset_eV": null, "reflectance_percent": {"450 nm": 54, "550 nm": 57, "633 nm": 57, "650 nm": 57}, "permittivity_at_633_nm": {"ε1": 1.8, "ε2": 27}, "interband_ε2": {"0.5 eV": 80, "0.75 eV": 43, "1 eV": 37, "1.25 eV": 35, "1.5 eV": 34, "2 eV": 26, "3 eV": 18, "5 eV": 9.0}, "colour_CIELAB": {"L*": 80, "a*": -1, "b*": 2, "C*": 3}, "sunlight_absorbed_by_an_opaque_piece_percent": 41, "daylight_through_a_10_nm_film_percent": 18, "width_of_hyperbolic_range_eV": 0.0, "absorption_of_a_small_sphere_in_water_um2_per_um3": {"400 to 700 nm": 12, "700 to 1350 nm": 4.1}, "mean_interband_ε2_from_800_to_2500_nm": 41}, "ground_state": {"method": "r²SCAN", "program": "dft", "energy_above_hull_meV_per_atom": 14, "magnetic_order": "none"}, "notes_on_the_results": {"notes": ["The free electrons' plasma energy is 3.07 eV (3.0 along a, 3.1 along b and 3.1 along c). The mean ε₁ first rises through zero at 0.90 eV, but with an ε₂ of 40 that is too damped to count as a plasmon. The lowest zero that is sharp, or has little loss, is the plasmon at 19.59 eV.", "The mean ε₂ of the transitions between bands is already over 1 at 0.3 eV, the lowest energy that is looked at, so no onset is given. A clear window, in which it stays under 1 just above the plasmon, is looked for only where the plasmon lies under 5 eV.", "At 633 nm, by axis, ε is −0.88 + 29i along a, 3.6 + 25i along b and 2.6 + 25i along c. Depending on the polarisation, it reflects 60% along a, 55% along b and 56% along c, a contrast of 5 points.", "The absorption of a small sphere of it in water has no strong, clear peak between 0.5 and 5 eV, but rises to 58 μm² per μm³ by 5 eV. The sphere's plasmon needs ε₁ near −3.5 and a small ε₂.", "From 1.91 eV to 2.94 eV, ε₁ is negative for one polarisation and positive for another, and that is the widest of several such stretches. But to count as hyperbolic it has to be larger in size than ε₂ in both, and no such range is 0.05 eV wide. Within that stretch it comes nearest at 2.29 eV, where ε is −1.7 + 25i along a, 0.10 + 24i along b and 1.6 + 24i along c."]}, "run_times": {"this_property": ["r²SCAN single point with independent-particle optics (8 atoms, 392 k-points, 196-point k-mesh for the optics, 127 bands, k·p interpolation between the k-points): 2.1 min on 4 vCPUs (AMD EPYC)."]}}